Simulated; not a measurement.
{"formula": "RbSb(AsO4)2", "space_group": "R-3", "property": "relaxed structure and formation energy", "method": {"name": "r²SCAN", "program": "dft", "known_error": "On oxides and halides in our tests, it missed measured formation enthalpies by 0.07 eV per atom and volumes by 1% on average. Its competing phases and elements may have used any of our builds. Put on one zero, their energies agreed within 0.13 meV per atom in nine of ten, but about one magnetic run in fifty ended in another state."}, "notes": ["A learned potential took the relaxation's first steps, and DFT finished it. No distortion of lower symmetry was looked for, except any that an order of spins or orbitals brings, so the crystal may be unstable against one.", "The values with spin–orbit coupling rest on a further run, with no atom moved. All the others leave it out.", "The hull is built from a list of measured and predicted phases of these elements, in the same method. Most of those were relaxed by a learned potential and then loosely by DFT, which in a few left the potential's cell as it was.", "A label such as O1 counts that element's sites, in the structure's order.", "The gap in r²SCAN is typically 20 to 30% too narrow, by our tests."], "values": {"formation_energy_eV_per_atom": -1.526, "energy_above_hull_meV_per_atom": 0, "cohesive_energy_eV_per_atom": 4.17, "band_gap_eV": 3.29, "gap_is_direct": false, "least_direct_gap_eV": 3.45, "density_g_per_cm3": 4.2, "volume_Å3_per_atom": 15.98, "magnetic_order": "none", "formation_energy_with_spin_orbit_eV_per_atom": -1.522, "band_gap_with_spin_orbit_eV": 3.28, "least_direct_gap_with_spin_orbit_eV": 3.44, "dimensions_of_bonding": 3, "is_polar": false, "nearest_neighbours_Å": {"As–O": 1.63, "Sb–O": 1.97, "Rb–O": 3.06}, "neighbours": {"Rb": "6 O at 3.06 Å", "Sb": "6 O at 1.97 Å [SbO₆ octahedron]", "As": "4 O (1 at 1.63 and 3 at 1.71 Å) [AsO₄ tetrahedron]", "O1": "1 As at 1.63 Å and 3 Rb at 3.06 Å", "O2": "1 As at 1.71 Å and 1 Sb at 1.97 Å (As–O–Sb 132°)"}, "lowest_mixture_of_other_formulas": [{"formula": "RbAs3O8", "space_group": "C2/c", "share_of_atoms": 0.5, "formation_energy_eV_per_atom": -1.436, "structure_is_by_analogy": true}, {"formula": "RbSb2O4(AsO4)", "space_group": "C2/c", "share_of_atoms": 0.5, "formation_energy_eV_per_atom": -1.597, "structure_is_by_analogy": true}], "energy_above_that_mixture_meV_per_atom": -9}, "structure": {"cell": {"a": 4.949, "c": 27.119}, "sites": [["Rb", "3a", 0, 0, 0], ["Sb", "3b", 0, 0, 0.5], ["As", "6c", 0, 0, 0.2329], ["O", "6c", 0, 0, 0.2929], ["O", "18f", 0.0007, 0.3584, 0.1236]], "relaxed_in": "r²SCAN", "before_relaxation": {"source": "a calculated one from the Alexandria database", "space_group": "R-3", "cell": {"a": 5.044, "c": 27.712}, "sites": [["Rb", "3a", 0, 0, 0], ["Sb", "3b", 0, 0, 0.5], ["As", "6c", 0, 0, 0.2323], ["O", "6c", 0, 0, 0.2922], ["O", "18f", 0.0029, 0.3597, 0.1237]]}}, "notes_on_the_results": {"notes": ["Through its 6 O, Sb shares corners with 6 As. Through its 4 O, As shares corners with 3 Sb. That count leaves out Rb.", "The formation energy is relative to bcc Rb, rhombohedral Sb, black As (not its usual form) and O₂ molecules.", "Another structure of this formula, one from OQMD in space group P-3, is level with the crystal, and has nearly the same volume.", "No moments survive from a start with parallel spins.", "The band gap is indirect, from the zone-boundary point k = (0, 0, 1.5) to Γ. The least direct gap lies at a point near k = (0, 0, 0.5). Here k is in the reciprocal axes of the conventional cell."]}, "run_times": {"relaxation_and_ground_state": ["The learned potential PET-MAD, first guess at the structure, which DFT may not use (12 atoms): 14 s on 4 vCPUs (AMD EPYC).", "r²SCAN single point, 3 runs (12 atoms): from 4 s (32 k-points) to 18 s (242 k-points) on 4 vCPUs (Intel Xeon), summing to 32 s.", "r²SCAN relaxation (12 atoms, 50 k-points, 6 steps): 13 s on 4 vCPUs (Intel Xeon).", "r²SCAN single point with band energies, 2 runs (12 atoms, 50 k-points): 7 s (bands at 27 k-points) and 10 s (bands at 68 k-points) on 4 vCPUs (Intel Xeon).", "r²SCAN+SOC single point with band energies (12 atoms, 32 k-points, bands at 11 k-points): 8 s on 16 vCPUs (Intel Xeon).", "Together these used 7.2 vCPU-minutes."]}}